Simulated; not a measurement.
{"formula": "BaSrGa2Si2", "space_group": "P-3m1", "property": "surface energy and work function", "of": {"face": "(0 1 -1 2)", "termination": "Ga, with Si at 0.12 Å beneath it as cut"}, "method": {"name": "r²SCAN on a slab", "program": "dft", "known_error": "In our r²SCAN tests, work functions were 0.2 eV too low on average and up to 0.7 (37 faces of 16 crystals), and five elements' mean surface energies within 21% of measurement; compounds' are untested."}, "notes": ["The surface stress is rough: in our test on one face of a metal, it went from 0.8 to 1.9 N/m with the mesh and the thickness.", "The cut breaks 7.7 Ba–Si (3.59 Å), 7.7 Sr–Ga (3.44 Å), 3.9 Ba–Ba (4.20 Å), 3.9 Ba–Ga (3.50 Å), 3.9 Ga–Si (2.43 Å) and 3.9 Sr–Si (3.36 Å) bonds per nm², for the two new faces together.", "The slab is bare and stoichiometric. A learned potential (PET-OMat) chose its cut and starting positions, from which r²SCAN relaxed it. A reconstruction may have been missed, and no other thickness was tried."], "caution": "Some of these results are doubtful; see the notes after them.", "structure": {"cell": {"a": 4.197, "c": 9.944}, "sites": [["Ba", "1a", 0, 0, 0], ["Sr", "1b", 0, 0, 0.5], ["Ga", "2d", "1/3", "2/3", 0.2546], ["Si", "2d", "1/3", "2/3", 0.7343]], "relaxed_in": "r²SCAN", "starting_structure": "a calculated one from the Alexandria database", "slab": {"atoms": 30, "thickness_A": 14.7, "surface_cell": {"a": 4.2, "b": 12.32, "gamma": 90.0}}}, "values": {"surface_energy_J_per_m2": 0.63, "work_function_eV": 3.27, "tensile_surface_stress_averaged_over_directions_N_per_m": 0.6, "outer_atoms_move_out_from_slab_middle_A": {"Ga": -0.09}}, "ground_state": {"method": "r²SCAN", "program": "dft", "energy_above_hull_meV_per_atom": 2, "magnetic_order": "none"}, "notes_on_the_results": {"notes": ["Those differ slightly, which adds to the error of any difference between the runs, and can by itself fail a check."]}, "run_times": {"this_property": ["The learned potential PET-OMat, first guess at the structure, which DFT may not use (6 atoms): 7 s on 4 vCPUs (AMD EPYC).", "The learned potential PET-OMat, screening and relaxations of candidate slabs, 3 runs (at most 112 atoms): from 18 s (1 face) to 3.2 min (13 faces) on 16 vCPUs (AMD EPYC), summing to 4.2 min.", "r²SCAN relaxation in a fixed cell, 5 runs (cell with vacuum): from 15 s (12 atoms, 81 k-points, 6 steps) to 1.8 min (48 atoms, 20 k-points, 7 steps) on 16 vCPUs (Intel Xeon), summing to 5.9 min.", "r²SCAN single point, 5 runs: from 33 s (12 atoms, 728 k-points) to 68 s (24 atoms, 78 k-points, cell with vacuum) on 16 vCPUs, summing to 4.0 min.", "r²SCAN single point, 4 runs: from 26 s (6 atoms, 1,183 k-points) to 1.7 min (6 atoms, 1,495 k-points) on 4 vCPUs (Intel Xeon), summing to 4.3 min.", "r²SCAN single point (24 atoms, 104 k-points, cell with vacuum): 86 s on 16 vCPUs (Intel Xeon).", "Together these used 4.4 vCPU-hours.", "These runs were for 5 cuts of its faces together."]}}